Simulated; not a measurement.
{"formula": "Sr2Zr7O16", "space_group": "R-3", "property": "point defect", "of": {"defect": "La on Sr's site"}, "method": {"name": "r²SCAN supercell at one k-point, searched from several starting structures in PBEsol, corrected for its size, and set against HSE06's band edges", "program": "VASP 6.6.1, with our DFT code for the band edges and the permittivity, and pydefect 0.10.1 for the correction"}, "notes": ["Charges from +1 to −3 were calculated, in a supercell of 75 atoms whose images lie 9.7 Å apart. There, at one mean-value k-point, away from Γ, VASP relaxed 19 defect structures with PBEsol, and then, with r²SCAN, the best at each charge that the defect held. A relaxation stops, often at its first step in the second functional, once it is predicted to gain under 4 meV more in the first or 8 meV in the second, and that gain is counted. One that runs out of steps may have up to 50 meV left. The size correction (after Kumagai and Oba) uses a static permittivity of 20 to 22 by axis.", "Where La has a partly filled d or f shell, its levels are less sure, since r²SCAN misplaces such a shell.", "This La has its usual valence at a charge of +1, so at −1 and −3 the last electrons may be trapped on the host's atoms beside it. Only the nearest neighbours are listed, so longer bonds may be left out. HSE06 often makes so wide a gap too narrow, by a few tenths of an eV or, in the widest, by over 2 eV, so levels may lie further from one edge or both than is given, and one just inside the true gap may be missed. The edges' error also passes into the formation energies of charged states, and of those with a shallow or localised carrier.", "The remaining notes are on the crystal's structure and ground state.", "The gap in r²SCAN is typically 20 to 30% too narrow, by our tests."], "caution": "Some of these results are doubtful; see the notes after them.", "values": {"host_band_gap_eV": 5.67, "stable_charges": null, "transition_levels": [{"charges": "+1/0", "above_valence_band_eV": null, "below_conduction_band_eV": null}], "formation_energy_with_fermi_level_at_valence_band_top_eV": {"+1": -4.53, "0": null}, "formation_energy_with_fermi_level_in_mid_gap_eV": -1.7, "growth_for_these_energies": {"favours_the_defect": "most", "chemical_potentials_from_elements_at_0_K_eV": {"La": -1.55, "Sr": -1.39}, "in_equilibrium_with": ["solid ZrO₂ from the Materials Project", "solid ZrO (structure by analogy)", "solid La₂Zr₂O₇ from the Materials Project"]}}, "structure": {"cell": {"a": 6.417, "c": 26.833}, "sites": [["Sr", "6c", 0, 0, 0.3335], ["Zr", "3a", 0, 0, 0], ["Zr", "18f", 0.0015, 0.3715, 0.885], ["O", "6c", 0, 0, 0.2367], ["O", "6c", 0, 0, 0.4283], ["O", "18f", 0.0057, 0.2802, 0.9577], ["O", "18f", 0.0135, 0.2898, 0.1367]], "relaxed_in": "r²SCAN", "starting_structure": "a calculated one from the Materials Project"}, "ground_state": {"method": "r²SCAN", "program": "our DFT code", "energy_above_hull_meV_per_atom": 0, "magnetic_order": "none"}, "notes_on_the_results": {"notes": ["Aligned by the mean electrostatic potential, HSE06's valence-band top lies 0.72 eV below r²SCAN's, and its conduction-band bottom 0.38 eV above r²SCAN's, whose gap is 4.57 eV with the supercell's settings. Unless it is said below, a deep level stays put while those edges move, so its depth changes by that edge's shift.", "The level (+1/0) isn't settled: at a charge of 0, the search for a trapped electron found only one that has at most a quarter of its orbital on any one atom, and whose depth this method can't give.", "At a charge of +1, it has 8 O at 2.50 to 2.56 Å, where Sr had 8 O at 2.54 to 2.62 Å. At a charge of −1, it has 8 O at 2.33 to 2.62 Å, where Sr had 8 O at 2.54 to 2.62 Å. At a charge of −3, it has 8 O at 2.34 to 2.62 Å, where Sr had 8 O at 2.54 to 2.62 Å.", "The following capture's numbers are only for information, and aren't settled, since the energy of one of its two charges isn't. At a charge of −3 the defect can capture a hole from the valence-band top, which frees 4.61 eV. The atoms then move, by 1.6 amu^½ Å in mass-weighted distance, and give 0.69 eV to phonons, so the emission peaks at 3.92 eV. Of that relaxation, 0.17 eV is the correction for the cell's size, mostly for the ions' polarisation beyond it. The motion and its forces are only those within the cell. By the forces that set off that motion, the phonons' mean energy is 46 meV, and so the Huang–Rhys factor is 15. That makes the band 0.42 eV wide at half its height in the cold, and 0.50 eV at 300 K. The two states' parabolas cross 5.6 eV up, which is the classical barrier to capture without light. Any error in HSE06's gap passes into these energies. This capture is at the level (−2/−3), 4.61 eV above the valence-band top and 1.06 eV below the conduction-band bottom. That isn't among the levels above, since the state at a charge of −2 misses being stable by 0.21 eV where it comes nearest. In that state, with one unpaired electron and 77% of the atoms' spin on six Zr and two O, it has 8 O at 2.34 to 2.62 Å, where Sr had 8 O at 2.54 to 2.62 Å.", "These further numbers aren't settled. A state at a charge of 0 isn't counted, since a carrier might trap itself more deeply. If it is counted, then by r²SCAN's own states, at +1, 0, −1, −2 and −3, the metastable (+1/0) lies 0.91 eV below the conduction-band bottom. At a charge of 0 the search for a trapped electron found one that is bound by 0.99 eV, but only 12% of it lies on its leading atom. The distortion that traps the electron costs 1.01 eV, so that its light would peak at 3.67 eV.", "At a charge of −1, but for the move of the conduction-band bottom to HSE06's, electrons are bound hardly more deeply than in the perfect crystal, if at all, and may lie on the host. So that charge isn't counted. At a charge of −3, but for the move of the conduction-band bottom to HSE06's, electrons are bound hardly more deeply than in the perfect crystal, if at all, and may lie on the host. So that charge isn't counted. Whether a charge more negative than 0 is stable isn't known, since that turns on an energy that this method can't give.", "These numbers aren't settled, and are only for information. The charges that came out stable are +1, −1 and −3. With the Fermi level at the valence-band top, the formation energy came out at 1.05 eV or less at a charge of 0, 4.67 eV at −1, 9.69 eV at −2 and 14.30 eV at −3. A bound isn't a run's energy, but that of the next charge with a weakly bound carrier added. Counted from the valence-band top, the runs put the level (+1/−1) at 4.60 eV and the level (−1/−3) at 4.81 eV.", "O₂ is taken as no richer than at 1000 K and 1 bar, and all else is at 0 K. With the Fermi level less than 4.53 eV above the valence-band top its energy is below zero, so it would form until it had pushed the Fermi level back."], "on_the_method": {"known_error": "Twenty donors' levels were 0.15 eV from measured ones on average, but the seven deeper than 0.1 eV were 0.4 off and the worst 1.4; formation energies were 0.5 eV off for Schottky and Frenkel pairs, nearly all in halides, and a like calculation of neutral oxygen vacancies was 0.8 eV off."}}, "run_times": {"this_property": ["Our DFT code, r²SCAN single point (25 atoms, 32 k-points): 5 s on 4 vCPUs (AMD EPYC 9R45).", "Our DFT code, HSE06 single point with band energies (25 atoms, 25 k-points, bands at 3 k-points): 96 s on 16 vCPUs (AMD EPYC).", "Our DFT code, r²SCAN single point with band energies (25 atoms, 81 k-points, bands at 4 k-points): 15 s on 4 vCPUs (Intel Xeon 6975P-C).", "Our DFT code, r²SCAN DFPT Γ-point phonons, permittivity and Born charges with their ground state (25 atoms, 32 k-points, further k-points of its own for the field's response): 51 s on 16 vCPUs (AMD EPYC).", "pydefect, finite-size charge corrections, 26 runs: 2 to 3 s each on 4 vCPUs (AMD EPYC), summing to 63 s.", "Its runs, timed or not, include those on the perfect crystal, and any on an element, but not those behind its hull of competing phases."]}}